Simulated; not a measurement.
{"compound": "Sn2F4", "formula": "F4Sn2", "g_per_mol": 313.4, "ligands_with_charges_guessed_from_their_bond_lengths": {"F": "[F-], bound 3 by 1 F, 1 by 1 F to 2 metal atoms"}, "crystal": "The start is a measured structure (Denes et al., 1979, Journal of Solid State Chemistry 30 335; COD 1523455). As it's used here, it's in C2/c and is made of molecules that are joined by long bonds, with 4 F4Sn2 in a primitive cell.", "method": "Plane-wave PAW DFT in VASP 6.6.1, at 520 eV, without spin–orbit coupling. rev-vdW-DF2 relaxed the crystal, with its cell and in its starting symmetry unless a mode at Γ proved clearly unstable, and the free molecule. r²SCAN-D4, r²SCAN+rVV10 and, in all but the dearest crystals, PBE0-D4 are single points on those structures. The compound is taken to stay this crystal and to evaporate whole: melting, other crystal forms, the loss of a ligand and decomposition weren't calculated, so a value doesn't show that it can be sublimed. Each molecule is in a cube that keeps it over 9 Å from its images, with a dipole correction. The crystal's k-mesh is 3×3×2 for its energies, in a primitive cell of 4.9×7.0×13.7 Å. PBE0's exact exchange is cut off at 7 Å in both phases. No other size of molecule was tried in the vapour. Every method shares rev-vdW-DF2's harmonic vibrations. The crystal has no thermal expansion or disorder, which overstates the entropy of sublimation and the pressure. The gas is ideal, with one conformer and any mirror image. Above its melting point the real pressure is the liquid's, which is lower. The vibrations come from finite differences, of 0.015 Å in the gas and 0.015 Å in the crystal, in a cell of 120 atoms at one k-point, with Phonopy and no dipole–dipole correction. Imaginary modes count as real, and none as under 8 cm⁻¹. By our own approximation, each group that can turn has a weak further spring, so that its entropy tends to a free rotor's and doesn't grow without limit.", "known_errors": ["In a check against measurements, rev-vdW-DF2 met our marks for enthalpies and temperatures, but missed our mark for changes between like compounds. They're mostly halides, carbonyls, cyclopentadienyls and β-diketonates, with no amide or alkoxide. Some vibrations, single points and gases' shapes were redone after its first scores.", "On 69 measured crystals the enthalpy's mean error was 13% in rev-vdW-DF2, 13% in r²SCAN-D4, 19% in r²SCAN+rVV10 and 11% in PBE0-D4, with biases of +8%, +3%, +17% and +3%. Part of that is the measurements', as two of one compound differ by 13% on average, in the 39 that have several. In rev-vdW-DF2 the change between 92 like pairs was off by 14 kJ/mol (81% of its mean size), with the right sign in 40 of the 53 changes of 10 kJ/mol or more.", "On 29, the kelvins at which a measured pressure is reached were off by 8%, 12%, 8% and 12%, in that order of methods, and the pressures by a mean 1.0, 1.6, 1.0 and 1.7 powers of ten. For the 16 metal-organics, hypothetical packings included, log10 of the calculated pressure over the measured one averaged +1.2, +1.9, +0.1 and +2.4, and 9 M(acac)3's entropies of sublimation were 12 to 20% too high, which r²SCAN+rVV10's high enthalpies offset.", "Hypothetical packings were off by 24% in 25 enthalpies and 15% in 6 temperatures, in rev-vdW-DF2. The worst temperature, ZrBr4's, was off by -44%.", "A second DFT program, our DFT code, repeated 44 early crystals' static energies on the same structures. It differed by a mean 1.5% in r²SCAN+rVV10, but was always lower in rev-vdW-DF2: by 4 to 7% for compounds with carbon, and by up to 18% for halides.", "In small crystals, 680 eV (six tested) or finer grids (five) moved the static energies by 0.6% at most. Another 3 Å on the least vacuum and the mesh's least repeat (eleven) moved them by up to 0.3%, or 2% in SbI3. A larger cell for the vibrations moved six crystals' entropies by up to 1.6%, and their lowest optical modes by up to 7%, but in 39 whose first cell had forces of over 0.04 eV/Å it moved the entropy by up to 6%, and in 17 of those a low mode by 10 to 58%. ", "For a random 30 early molecules of over 35 atoms, a longer search of the gas's shapes, from another seed, gained at most 0.6 kJ/mol (0.3% of the static energy). "], "spin": {"net_unpaired_electrons": "0", "about": "No other spin of the crystal's own molecule was calculated. The monomer's spin was chosen separately."}, "sublimation": [{"change": "Sn2F4, crystal → Sn2F4, gas", "static_energy_kJ_per_mol": {"rev-vdW-DF2": 172.7, "r²SCAN-D4": 183.0, "r²SCAN+rVV10": 196.0, "PBE0-D4": 188.9, "range": "23.3 kJ/mol, 13% of their mean size"}, "enthalpy_at_298_K_kJ_per_mol": {"rev-vdW-DF2": 169.4, "r²SCAN-D4": 179.6, "r²SCAN+rVV10": 192.7, "PBE0-D4": 185.6, "range": "23.3 kJ/mol, 13% of their mean size"}, "entropy_at_298_K_and_1_bar_J_per_mol_K": 195, "zero_point_change_kJ_per_mol": 0.3}, {"change": "1/2 Sn2F4, crystal → SnF2 (the monomer), gas", "static_energy_kJ_per_mol": {"rev-vdW-DF2": 161.0, "r²SCAN-D4": 176.3, "r²SCAN+rVV10": 185.1, "PBE0-D4": 174.5, "range": "24.1 kJ/mol, 14% of their mean size"}, "enthalpy_at_298_K_kJ_per_mol": {"rev-vdW-DF2": 157.0, "r²SCAN-D4": 172.4, "r²SCAN+rVV10": 181.1, "PBE0-D4": 170.5, "range": "24.1 kJ/mol, 14% of their mean size"}, "entropy_at_298_K_and_1_bar_J_per_mol_K": 176, "zero_point_change_kJ_per_mol": -1.7}], "vapour_pressure_over_the_crystal": {"°C": [25, 350, 400, 450], "log10_Pa": {"rev-vdW-DF2": [-13.3, 1.1, 2.1, 2.9], "r²SCAN-D4": [-15.8, 0.1, 1.1, 2.1], "r²SCAN+rVV10": [-17.5, -0.9, 0.2, 1.2], "PBE0-D4": [-15.7, -0.1, 0.9, 1.8], "range": [4.2, 2.0, 1.9, 1.7]}, "K_at_which_it_is_133_Pa_(1_Torr)": {"rev-vdW-DF2": 676, "r²SCAN-D4": 727, "r²SCAN+rVV10": 778, "PBE0-D4": 740, "range": "102 K, 14% of their mean size"}, "share_of_the_molecules_there": {"Sn2F4": {"rev-vdW-DF2": 0.53, "r²SCAN-D4": 0.75, "r²SCAN+rVV10": 0.63, "PBE0-D4": 0.47}, "SnF2 (the monomer)": {"rev-vdW-DF2": 0.47, "r²SCAN-D4": 0.25, "r²SCAN+rVV10": 0.37, "PBE0-D4": 0.53}}}, "parts_of_the_first_static_energy_kJ_per_mol": {"parting_the_rigid_molecules_in_rev-vdW-DF2": 384.0, "their_relaxing_in_the_gas_in_rev-vdW-DF2": -211.3, "the_D4_term_of_r²SCAN-D4": 32.7, "the_D4_term_of_PBE0-D4": 79.1}, "in_rev-vdW-DF2": {"mean_bonds_Å": {"gas": {"Sn–F": 2.089}}, "crystal": {"density_g_per_cm3": 4.849, "short_contacts_between_molecules_Å": {"F···F": 2.73, "Sn···F": 2.32}, "lowest_optical_modes_at_Γ_cm-1": "35 39 42 47 53 54 58 59 63 66 68 70", "space_group": "C2/c", "hall_symbol": "-C 2yc", "cell_Å_and_degrees": [13.099, 4.932, 13.976, 90.0, 108.036, 90.0], "fractional_sites": "Sn 0.8834 0.4812 0.8149; Sn 0.8709 0.9976 0.5567; F 0.7503 0.7307 0.8063; F 0.0376 0.8477 0.5853; F 0.3271 0.1490 0.4619; F 0.8861 0.7184 0.6791"}, "gas": {"Sn2F4": {"search": "The learned potential OrbMol-v2 relaxed 16 shaken starts, with any groups turned, and no other isomer tried. DFT relaxed the shape that it has in the crystal's start, and the potential's lowest. They ended within 0.3 kJ/mol.", "ligand_atoms_at_bonding_distance": "Sn has 3 F (×2)", "dipole_D": 0.0, "symmetry_within_0.3_Å": {"symmetry_number": 2}, "lowest_modes_cm-1": "26 96 99 162 176 205 275 320 373 375 548 554", "structure_Å": "Sn -0.764 -0.223 -1.537; Sn 0.764 0.223 1.537; F -0.260 1.612 -2.051; F 0.260 -1.612 2.051; F 1.124 -0.447 -0.494; F -1.124 0.447 0.494"}, "SnF2 (the monomer)": {"search": "The learned potential OrbMol-v2 relaxed 16 shaken starts, with its groups turned and its ligands swung about the metal. DFT relaxed the shape that it has in the crystal's start, and the potential's lowest. They ended within 0.3 kJ/mol.", "net_unpaired_electrons": 0, "ligand_atoms_at_bonding_distance": "Sn has 2 F", "dipole_D": 3.89, "symmetry_within_0.3_Å": {"symmetry_number": 2}, "lowest_modes_cm-1": "178 549 566", "structure_Å": "Sn -0.241 -0.186 -0.093; F 1.133 -0.409 1.295; F 0.376 1.574 -0.714"}}}, "run_times": ["r²SCAN single point on a molecule, to choose its spin, in VASP, 2 runs (3 to 6 atoms): 42 to 49 s each on 16 vCPUs (AMD EPYC, Intel Xeon).", "rev-vdW-DF2 relaxation of a crystal and its cell in VASP (24 atoms): 374 s on 16 vCPUs (Intel Xeon).", "rev-vdW-DF2 force constants of a crystal by finite differences in VASP (120 atoms): 8,028 s on 16 vCPUs (AMD EPYC).", "phonons and free energies from the force constants, in Phonopy (24 atoms): 2 s on 4 vCPUs (AMD EPYC).", "single points on a crystal, up to r²SCAN+rVV10, in VASP (24 atoms): 380 s on 16 vCPUs (AMD EPYC).", "single points on a crystal, up to PBE0, in VASP (24 atoms): 3,498 s on 32 vCPUs (AMD EPYC).", "rev-vdW-DF2 single point on a molecule in its crystal's shape, in VASP (6 atoms): 79 s on 16 vCPUs (AMD EPYC).", "a search of a molecule's shapes, with the learned potential OrbMol-v2, 2 runs (3 to 6 atoms): 14 to 16 s each on 8 vCPUs (AMD EPYC).", "rev-vdW-DF2 relaxation of a molecule in VASP, 4 runs (3 to 6 atoms): 125 to 898 s each on 16 vCPUs (AMD EPYC).", "rev-vdW-DF2 force constants of a molecule by finite differences in VASP, 2 runs (3 to 6 atoms): 345 to 596 s each on 16 vCPUs (AMD EPYC).", "single points on a molecule, up to r²SCAN+rVV10, in VASP, 2 runs (3 to 6 atoms): 137 to 180 s each on 16 vCPUs (AMD EPYC).", "single points on a molecule, up to PBE0, in VASP, 2 runs (3 to 6 atoms): 76 to 77 s each on 16 vCPUs (AMD EPYC)."]}